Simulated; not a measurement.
{"formula": "In2S3", "space_group": "Cc", "property": "electric field gradients and quadrupole couplings", "method": {"name": "r²SCAN+rVV10", "program": "dft", "known_error": "In our tests on 74 crystals, 83 quadrupole couplings of various elements lay typically 10% from the measured ones, and within 25% four times in five, though small ones can be far off."}, "notes": ["The gradients are for atoms at rest. Vzz is the tensor's principal value of largest size. A coupling is the size of eQVzz/h, for the isotope's tabulated quadrupole moment Q (Stone, IAEA, INDC(NDS)-0833, 2021). A site's number counts its element's sites in the structure's order.", "Spin–orbit coupling is left out, which can move the gradients at and beside In. In our tests it moved some heavy elements' by next to nothing, and Bi's in Bi₂Se₃ by over half.", "The remaining notes are on the crystal's structure and ground state.", "The gap in r²SCAN+rVV10 is typically 20 to 30% too narrow, by our tests."], "structure": {"cell": {"a": 6.851, "b": 11.776, "c": 6.816, "beta": 109.52}, "sites": [["In", "4a", 0, 0.083, 0], ["In", "4a", 0.0281, 0.2594, 0.5038], ["S", "4a", 0.1298, 0.4236, 0.354], ["S", "4a", 0.1426, 0.2602, 0.8926], ["S", "4a", 0.167, 0.0824, 0.3885]], "relaxed_in": "r²SCAN+rVV10", "starting_structure": "a calculated one from the Alexandria database"}, "values": {"sites": {"In1": {"Vzz_1e21_V_per_m2": -9.78, "asymmetry": 0.1, "Vzz_axis": "towards a neighbouring S", "isotope": "115In", "quadrupole_coupling_size_MHz": 183, "highest_NQR_line_MHz": 30.4}, "In2": {"Vzz_1e21_V_per_m2": -9.55, "asymmetry": 0.17, "Vzz_axis": "towards a neighbouring S", "isotope": "115In", "quadrupole_coupling_size_MHz": 178, "highest_NQR_line_MHz": 29.6}, "S1": {"Vzz_1e21_V_per_m2": -15.1, "asymmetry": 0.33, "isotope": "33S", "quadrupole_coupling_size_MHz": 25.3, "highest_NQR_line_MHz": 12.9}, "S2": {"Vzz_1e21_V_per_m2": -7.94, "asymmetry": 0.01, "isotope": "33S", "quadrupole_coupling_size_MHz": 13.3, "highest_NQR_line_MHz": 6.66}, "S3": {"Vzz_1e21_V_per_m2": -7.28, "asymmetry": 0.02, "isotope": "33S", "quadrupole_coupling_size_MHz": 12.2, "highest_NQR_line_MHz": 6.11}}}, "ground_state": {"method": "r²SCAN+rVV10", "program": "dft", "energy_above_hull_meV_per_atom": 67, "magnetic_order": "none"}, "notes_on_the_results": {"notes": ["By Löwdin's projections, In1's p orbital along the axis of Vzz holds 0.53 electrons, and the two across it 0.49 each on average; In2's p orbital along the axis of Vzz holds 0.53 electrons, and the two across it 0.49 each on average. These counts move charge from anions to cations, so they compare only between sites with like neighbours, and to about 0.03 electron. In our tests an imbalance of under 0.2 electron followed the gradient poorly.", "The remaining notes are on the crystal's structure and ground state.", "The crystal lies 67 meV per atom above another structure of this formula, a measured one (COD 4000813) in space group I4_1/amd."]}, "run_times": {"this_property": ["r²SCAN+rVV10 single point with electric field gradients (10 atoms, 160 k-points): 11 s on 16 vCPUs (AMD EPYC).", "r²SCAN+rVV10 single point (10 atoms, 160 k-points): 12 s on 16 vCPUs (AMD EPYC).", "Together these used 6.1 vCPU-minutes."]}}